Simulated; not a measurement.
{"material": "amorphous SiO₂/largely crystalline HfO₂ with an oxide layer of 75% Sc and 25% Ta", "family": "dipole layers between amorphous silica and largely crystalline hafnia", "design": {"dopant": "Ta", "codopant": "Sc", "share": 75}, "added_cations_1e14_per_cm2": {"Sc": 5.44, "Ta": 1.81}, "method": "Learned potentials made this structure. NEP89 quenched the two films, and PET-MAD relaxed them, and then, with every mass set to 25 u, melted the middle of the stack at 5000 K, held it at 3200 K for 4.5 ps, cooled it to 1400 K in 9 ps and then to 100 K, and relaxed it. r²SCAN at 500 eV (PAW, Γ point, dipole correction) then relaxed it for up to 12 steps, towards 0.12 eV/Å. Atoms tagged 0 stayed where the potentials put them, and those tagged 2 moved as one body. The undoped stacks' and crystalline oxides' values were calculated beforehand in the DFT code, with the same PAW files. A threshold shift is the vacuum step of a blank, which is the same stack with a layer of HfO₂, less this stack's.", "check_against_measurements": "This method missed its check: for six elements, differences between mean shifts were 0.32 V off, where 0.25 was allowed and predicting no change gives 0.44. That supports a large change's direction, and not its size. The other quantities are unchecked. Measured with Sc alone, in other stacks: −0.05 V for a whole film of its oxide, with fixed charge taken out (Adachi et al., ECS Transactions 11(4), 157, 2007).", "limits": "There is no silicon channel, gate metal or fixed charge, and the layer was put at the interface by hand. The potentials have no explicit long-range electrostatics. PET-MAD's energies favour large dipoles more than r²SCAN's do, so it probably exaggerates differences between layers. The slab's free faces can set its gap. The melt's height is fixed by an assumed volume for each oxide, which the added thickness mostly repeats.", "note": "This is one small glass. Its step scatters from glass to glass by 0.6 to 1.2 V, depending on the layer, so only the mean of many is a prediction. A state's shares are as the DFT code divides it among the atoms, and another division would give other shares.", "zero_of_the_shifts": "The blank only adds HfO₂ to HfO₂, which should shift nothing, yet its vacuum step lies 0.26 ± 0.05 V from that of the stack with no layer, for an unknown cause. So the zero of these shifts is unsure by about that much, and those from the blank were mostly more negative than the measured ones. This layer's mean shift is negative from the blank and positive from the stack with no layer, so the calculation doesn't show which way it moves a threshold.", "threshold_shift_of_all_cells_V": {"mean": -0.131, "standard_error": 0.081, "cells": 126, "mean_from_the_stack_with_no_layer": 0.129}, "r2SCAN": {"vacuum_step_hafnia_less_silica_eV": -1.16, "slab_gap_eV": 3.877, "highest_filled_state_shares": {"O": 0.95, "Si": 0.0, "Hf": 0.04, "Sc": 0.0, "Ta": 0.0}, "lowest_empty_state_shares": {"O": 0.19, "Si": 0.01, "Hf": 0.01, "Sc": 0.78, "Ta": 0.01}, "threshold_shift_V": -0.384, "largest_force_left_eV_per_angstrom": 0.079, "dopants": {"Sc": {"effective_coordination_number": 4.89, "oxygen_bond_angstrom": 2.071, "share_of_its_oxygens_on_Si": 0.46, "share_of_its_oxygens_on_Hf": 0.54}, "Ta": {"effective_coordination_number": 4.6, "oxygen_bond_angstrom": 1.911, "share_of_its_oxygens_on_Si": 0.44, "share_of_its_oxygens_on_Hf": 0.33}}, "Si_O_Si_bridges": 41, "oxygens_on_one_Si": 14, "O_O_bonds": 0}, "structure_from_the_learned_potentials": {"cell_angstrom": [10.5, 10.5, 29.0], "elements": "O Si Si Si O O O Si O O O O O O O Si O O Si Si O O Si O O Si O O Si O Si O Si O Si O O O Si O O O O O Si Si O O O Si O O O O Si O O Si O O O O O Si O Si O Si Si Si O O O O O Hf O Hf O O Hf Hf Hf Hf Hf O O O Hf O O O O Hf O Hf O O O O O O O O O O O O O Hf O Hf Hf O Hf Hf O O O O Hf Hf O O O Hf O O Hf O Hf Hf Hf O O O Hf O O O O Hf O O Sc O O O O O O Sc Ta O O O O Sc O O Sc Ta O Sc Sc O", "tags": "1110101001101010110001001000111010000111111011110110101010000101001110101111211111112121212222212212122212221221222111112111222111222211221221211111111111111111111111", "positions_angstrom": [[3.23, 3.049, 15.435], [7.391, 9.766, 10.257], [4.089, 7.182, 11.496], [6.634, 8.382, 7.479], [6.654, 2.438, 12.19], [3.826, 2.789, 8.794], [8.583, 7.213, 13.28], [9.465, 2.589, 8.246], [0.504, 2.255, 7.783], [10.222, 7.879, 11.13], [2.794, 6.171, 11.355], [0.215, 10.23, 7.74], [6.315, 0.372, 10.675], [9.564, 5.928, 6.059], [8.883, 10.428, 10.208], [0.152, 10.073, 6.105], [1.461, 7.512, 16.414], [6.921, 4.979, 11.638], [8.408, 1.641, 5.81], [4.251, 2.934, 7.254], [5.741, 6.997, 7.48], [4.492, 9.743, 15.363], [5.97, 5.375, 7.401], [7.142, 5.053, 6.338], [8.552, 6.407, 10.469], [5.689, 0.572, 6.072], [8.088, 7.968, 6.935], [10.138, 7.206, 8.37], [9.931, 1.108, 10.624], [0.924, 4.66, 12.512], [5.94, 5.193, 10.362], [8.391, 1.663, 7.444], [3.773, 2.987, 10.378], [6.766, 9.087, 8.921], [2.854, 0.858, 6.117], [1.548, 0.157, 5.445], [4.211, 0.313, 5.402], [0.925, 0.81, 9.964], [10.063, 6.752, 9.906], [5.668, 4.192, 13.888], [4.752, 4.18, 10.766], [10.484, 9.222, 14.96], [2.282, 3.552, 10.703], [4.683, 4.481, 6.955], [1.354, 5.326, 13.978], [7.865, 7.471, 14.749], [5.241, 6.67, 10.447], [9.346, 2.427, 9.839], [3.076, 2.492, 6.192], [6.905, 3.888, 12.842], [0.618, 5.526, 10.042], [6.43, 4.784, 8.837], [2.493, 8.488, 14.411], [9.149, 4.119, 7.85], [8.676, 7.545, 11.707], [2.651, 0.53, 7.728], [3.736, 8.724, 11.528], [9.586, 7.378, 6.836], [9.504, 0.503, 5.411], [8.792, 3.213, 5.411], [6.974, 1.133, 5.221], [4.21, 1.719, 11.29], [6.045, 9.573, 6.566], [5.666, 1.213, 11.878], [5.433, 1.809, 7.108], [8.686, 4.574, 6.356], [7.536, 8.655, 11.432], [1.024, 8.023, 14.917], [1.72, 5.011, 11.081], [1.196, 0.878, 8.361], [8.366, 3.834, 13.52], [10.424, 8.464, 5.939], [0.204, 3.039, 17.926], [4.744, 5.152, 19.594], [1.35, 2.615, 20.13], [8.342, 6.684, 18.309], [10.114, 1.281, 21.964], [3.036, 4.062, 19.654], [3.214, 7.771, 18.261], [8.376, 5.214, 19.852], [4.892, 1.431, 18.423], [10.134, 4.119, 19.633], [10.05, 9.376, 19.704], [6.55, 9.249, 19.667], [6.614, 5.06, 23.352], [2.46, 5.107, 17.713], [4.865, 9.012, 23.717], [4.823, 2.678, 20.102], [4.865, 7.644, 22.246], [2.916, 5.393, 14.269], [3.109, 3.81, 21.766], [6.613, 6.528, 21.958], [10.117, 3.809, 21.77], [10.113, 5.058, 23.355], [3.111, 1.28, 21.961], [8.158, 1.302, 18.3], [4.861, 3.763, 23.717], [1.366, 9.009, 23.718], [9.974, 8.205, 18.09], [10.112, 6.528, 21.962], [6.66, 7.99, 18.104], [1.366, 3.762, 23.729], [1.363, 0.951, 23.779], [8.363, 0.955, 23.778], [1.457, 1.506, 16.346], [8.36, 6.207, 23.776], [6.62, 3.807, 21.769], [4.864, 0.953, 23.771], [4.916, 7.914, 20.122], [4.864, 2.394, 22.246], [6.621, 9.057, 21.763], [1.347, 1.306, 18.454], [1.363, 7.643, 22.244], [1.362, 6.205, 23.776], [8.364, 7.646, 22.244], [1.248, 6.718, 18.372], [4.47, 6.647, 16.197], [0.621, 4.175, 14.902], [8.536, 2.666, 19.927], [1.296, 7.906, 20.061], [10.114, 10.306, 23.35], [3.152, 9.224, 19.674], [8.28, 10.442, 19.847], [6.724, 5.447, 17.998], [3.115, 6.529, 21.962], [6.616, 10.309, 23.348], [10.116, 9.058, 21.762], [4.748, 10.452, 19.856], [6.619, 4.126, 19.589], [8.361, 7.902, 20.084], [1.363, 2.396, 22.253], [8.366, 2.398, 22.251], [3.113, 10.305, 23.348], [8.369, 3.763, 23.728], [10.059, 0.319, 18.104], [10.106, 5.586, 18.073], [3.112, 5.058, 23.353], [6.617, 1.28, 21.959], [3.107, 0.022, 17.727], [4.865, 6.206, 23.779], [8.367, 9.012, 23.72], [1.709, 3.647, 16.569], [3.113, 9.057, 21.761], [6.488, 0.13, 18.119], [3.39, 8.37, 16.315], [1.374, 5.242, 19.95], [1.422, 10.373, 19.86], [5.55, 0.355, 13.248], [3.06, 2.617, 18.151], [6.588, 2.668, 18.214], [5.064, 1.49, 16.317], [9.182, 9.412, 16.353], [3.243, 1.181, 15.641], [10.057, 1.537, 12.167], [4.696, 6.948, 13.026], [2.826, 0.769, 13.9], [8.702, 7.239, 16.124], [10.082, 3.089, 13.313], [7.494, 9.053, 14.945], [0.596, 6.725, 14.05], [3.796, 9.645, 13.327], [4.86, 5.817, 14.498], [8.167, 0.732, 16.286], [6.366, 0.199, 15.326], [5.099, 6.66, 18.298], [6.61, 6.476, 14.742]]}, "structure_after_r2SCAN": {"cell_angstrom": [10.5, 10.5, 29.0], "elements": "O Si Si Si O O O Si O O O O O O O Si O O Si Si O O Si O O Si O O Si O Si O Si O Si O O O Si O O O O O Si Si O O O Si O O O O Si O O Si O O O O O Si O Si O Si Si Si O O O O O Hf O Hf O O Hf Hf Hf Hf Hf O O O Hf O O O O Hf O Hf O O O O O O O O O O O O O Hf O Hf Hf O Hf Hf O O O O Hf Hf O O O Hf O O Hf O Hf Hf Hf O O O Hf O O O O Hf O O Sc O O O O O O Sc Ta O O O O Sc O O Sc Ta O Sc Sc O", "tags": "1110101001101010110001001000111010000111111011110110101010000101001110101111211111112121212222212212122212221221222111112111222111222211221221211111111111111111111111", "positions_angstrom": [[3.115, 2.864, 15.256], [7.409, 9.74, 10.246], [3.965, 7.076, 11.393], [6.634, 8.382, 7.479], [6.622, 2.368, 12.138], [3.826, 2.789, 8.794], [8.494, 7.027, 13.183], [9.465, 2.589, 8.246], [0.504, 2.255, 7.783], [10.202, 7.729, 11.124], [2.679, 6.06, 11.245], [0.215, 10.23, 7.74], [6.32, 0.335, 10.641], [9.564, 5.928, 6.059], [8.901, 10.383, 10.155], [0.152, 10.073, 6.105], [1.366, 7.309, 16.269], [6.879, 4.933, 11.634], [8.408, 1.641, 5.81], [4.251, 2.934, 7.254], [5.741, 6.997, 7.48], [4.421, 9.554, 15.212], [5.97, 5.375, 7.401], [7.142, 5.053, 6.338], [8.467, 6.371, 10.366], [5.689, 0.572, 6.072], [8.088, 7.968, 6.935], [10.138, 7.206, 8.37], [9.928, 1.064, 10.601], [0.791, 4.52, 12.414], [5.9, 5.141, 10.355], [8.391, 1.663, 7.444], [3.749, 2.93, 10.376], [6.766, 9.087, 8.921], [2.854, 0.858, 6.117], [1.548, 0.157, 5.445], [4.211, 0.313, 5.402], [0.931, 0.792, 9.962], [10.012, 6.656, 9.865], [5.523, 4.045, 13.801], [4.723, 4.122, 10.779], [10.38, 9.054, 14.852], [2.238, 3.446, 10.668], [4.683, 4.481, 6.955], [1.229, 5.187, 13.867], [7.757, 7.27, 14.634], [5.164, 6.597, 10.391], [9.353, 2.402, 9.838], [3.076, 2.492, 6.192], [6.816, 3.811, 12.815], [0.507, 5.378, 9.958], [6.43, 4.784, 8.837], [2.394, 8.363, 14.301], [9.149, 4.119, 7.85], [8.632, 7.455, 11.646], [2.651, 0.53, 7.728], [3.61, 8.616, 11.375], [9.586, 7.378, 6.836], [9.504, 0.503, 5.411], [8.792, 3.213, 5.411], [6.974, 1.133, 5.221], [4.18, 1.644, 11.254], [6.045, 9.573, 6.566], [5.634, 1.142, 11.838], [5.433, 1.809, 7.108], [8.686, 4.574, 6.356], [7.552, 8.629, 11.42], [0.935, 7.87, 14.789], [1.613, 4.884, 11.004], [1.196, 0.878, 8.361], [8.253, 3.756, 13.543], [10.424, 8.464, 5.939], [0.111, 2.79, 17.761], [4.643, 4.885, 19.442], [1.256, 2.337, 19.952], [8.238, 6.419, 18.142], [10.012, 0.995, 21.79], [2.937, 3.796, 19.498], [3.103, 7.529, 18.117], [8.274, 4.945, 19.684], [4.797, 1.183, 18.255], [10.037, 3.861, 19.469], [9.95, 9.116, 19.543], [6.447, 8.983, 19.488], [6.512, 4.774, 23.178], [2.39, 4.87, 17.566], [4.764, 8.726, 23.543], [4.718, 2.407, 19.932], [4.764, 7.358, 22.072], [2.793, 5.231, 14.136], [3.008, 3.524, 21.592], [6.512, 6.242, 21.784], [10.016, 3.524, 21.596], [10.012, 4.773, 23.181], [3.01, 0.995, 21.787], [8.053, 1.054, 18.146], [4.759, 3.477, 23.543], [1.265, 8.723, 23.544], [9.877, 7.961, 17.927], [10.011, 6.243, 21.788], [6.557, 7.731, 17.931], [1.264, 3.476, 23.555], [1.261, 0.666, 23.605], [8.262, 0.669, 23.604], [1.367, 1.292, 16.16], [8.258, 5.921, 23.602], [6.519, 3.522, 21.595], [4.763, 0.667, 23.597], [4.822, 7.642, 19.95], [4.763, 2.108, 22.072], [6.52, 8.771, 21.589], [1.242, 1.048, 18.269], [1.261, 7.358, 22.07], [1.261, 5.919, 23.602], [8.263, 7.36, 22.07], [1.149, 6.47, 18.212], [4.353, 6.484, 16.064], [0.504, 4.059, 14.818], [8.446, 2.397, 19.761], [1.181, 7.641, 19.898], [10.012, 10.02, 23.176], [3.047, 8.966, 19.526], [8.169, 10.173, 19.667], [6.614, 5.188, 17.843], [3.014, 6.244, 21.788], [6.514, 10.023, 23.174], [10.014, 8.772, 21.588], [4.642, 10.187, 19.669], [6.515, 3.869, 19.429], [8.262, 7.632, 19.91], [1.261, 2.11, 22.079], [8.264, 2.112, 22.077], [3.011, 10.019, 23.174], [8.267, 3.478, 23.554], [9.953, 0.067, 17.942], [10.013, 5.334, 17.914], [3.011, 4.772, 23.179], [6.516, 0.994, 21.785], [3.002, -0.244, 17.508], [4.764, 5.92, 23.605], [8.266, 8.726, 23.546], [1.618, 3.43, 16.429], [3.011, 8.771, 21.587], [6.381, -0.13, 17.92], [3.278, 8.24, 16.208], [1.276, 4.976, 19.79], [1.331, 10.111, 19.672], [5.497, 0.235, 13.17], [2.963, 2.36, 17.976], [6.486, 2.413, 18.06], [4.962, 1.308, 16.16], [9.074, 9.189, 16.242], [3.156, 0.995, 15.462], [10.004, 1.428, 12.16], [4.542, 6.872, 12.937], [2.754, 0.585, 13.724], [8.6, 7.001, 15.991], [9.946, 2.972, 13.295], [7.402, 8.849, 14.845], [0.496, 6.595, 13.899], [3.746, 9.465, 13.193], [4.722, 5.681, 14.374], [8.081, 0.551, 16.132], [6.288, 0.008, 15.211], [4.98, 6.401, 18.144], [6.491, 6.3, 14.596]]}, "run_times": ["melt and quench of 2 cells with the learned potential PET-MAD, 64 runs (166 atoms): 2,144 to 5,477 s each on 4 vCPUs (AMD EPYC, Intel Xeon).", "r²SCAN relaxation, 127 runs (166 atoms): 121 to 1,001 s each on 16 vCPUs (AMD EPYC, Intel Xeon).", "HSE06 single point, 4 runs (166 atoms): 422 to 528 s each on 16 vCPUs (AMD EPYC)."]}